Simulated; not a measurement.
{"material": "perovskite KTaO₃, as a (001) film at +2% biaxial strain", "wanted": "its permittivity, soft modes and gap, as a capacitor's dielectric", "series": ["perovskite KTaO₃, as a (001) film under biaxial strain: the strain changes", "perovskite KTaO₃, as a (hkl) film at +2% biaxial strain: the film's plane changes", "perovskite ATaO₃, as a (001) film at +2% biaxial strain: A changes", "perovskite KMO₃, as a (001) film at +2% biaxial strain: M changes"], "method": "Plane-wave PAW DFT in VASP 6.6.1 (a patched build, r10), at 0 K and without spin, in a neutral periodic cell, K₄Ta₄O₁₂. It has a cutoff of 600 eV, mostly the GW potentials, a correction for Pulay stress, and 16 k-points, moved a quarter of a step off Γ. The learned potential PET-MAD searched for distortions from 34 shaken starts, in 2 orientations, and PBEsol relaxed its lowest 3 minima and went on from the lowest. Each functional relaxed the atoms and the lattice itself, and went on downhill wherever a vibration at Γ was unstable, alone or with a strain, whose stiffness was taken from the learned potential. So only distortions with this cell's period were tried. The film is a bulk cell with no surfaces, which can stretch and shear out of its plane. Its strain is counted from the stress-free cell's lattice in the same functional, made cubic at its own volume, and is positive in tension. Force constants are by central differences: along all 57 directions in PBEsol, and along the soft and polar ones (10 in r²SCAN+rVV10 and 12 in the LDA) in the others, with PBEsol's between the rest. Optical permittivities and Born charges are by perturbation theory, which VASP doesn't have for meta-GGAs. So each permittivity that is labelled r²SCAN+rVV10 has that functional's structure and forces, but PBEsol's optical part and Born charges on that structure. For fields of 1 MV/cm, the atoms are relaxed at fixed strain under the field's forces on their zero-field Born charges, with the symmetry that the field leaves. Gaps are on a finer mesh through Γ. A hybrid's is for the r²SCAN+rVV10 structure, as PBEsol's gap there plus the hybrid's change from it on a coarse mesh. The dielectric-dependent hybrid is PBE0 with its share of exact exchange set to 1 over PBEsol's mean optical permittivity there. G₀W₀'s gap is likewise PBEsol's plus its change, from PBEsol's orbitals in the primitive cell, with full-frequency screening and the basis extrapolated from cutoffs of 250 and 400 eV.", "definitions": "Permittivities are relative and at fixed strain, for one domain with classical ions at 0 K, and have no part from moving walls, hopping defects or carriers. a, b and c are the conventional axes of the ideal perovskite structure, as this cell deforms them. Where it shears them, values along a, b and c are along the three perpendicular directions that lie nearest to them. A mean is a third of the trace. A numerical range is for every force constant being 0.1 eV/Å² stiffer or softer, and a permittivity is given as over a value where a direction that carries a dipole is too flat to resolve. The permittivity between two fields is the change in electric displacement over the change in field, each applied to the relaxed cell. An axis's soft mode is the lowest transverse vibration that gives at least a tenth of the ions' permittivity along it, or else the one that gives most. Where several give about a tenth, a slight change in the forces can change which that is. Even with no strain, a film's plane can split equal vibrations, and so their share. A negative frequency is an imaginary one. A polar distortion is one that allows a polarisation which the ions on their ideal sites wouldn't, and may be only a dopant's off-centring. Shifts are from the nearest ideal sites, less the anions' mean shift. Their polarisation has no part from the electrons, and includes that of the atoms that move around a dopant or vacancy, which isn't ferroelectricity. Space groups hold within 0.012 Å, and coordinations are Hoppe's effective ones. A cell's framework is the bonds of the cations on Ta's sites, up to 1.3 times each one's mean length. The cell counts as its phase while it keeps most of the ideal framework's bonds, gains few others, and keeps roughly its shape, so it may be tilted, distorted, or rebuilt around a dopant.", "known_errors": ["Against measurements, where the first method is judged by marks that were set beforehand. In these checks alone, a cell with any polar distortion counts as having a 1/ε of 0, since none of the measured crystals is ferroelectric.", "1/ε of titanates and KTaO₃ at room temperature, in r²SCAN+rVV10, PBEsol and the LDA: 5 values are off by a mean 46%, 61% and 32%, or with signs −43%, −61% and −12% (mark 20%). That misses. Scored again afterwards, with each polar cell's own permittivity: 5 values are off by a mean 36%, 42% and 32%, or with signs −33%, −41% and −12%.", "1/ε of rutile, titanates and BaZrO₃ under 50 K, in r²SCAN+rVV10, PBEsol and the LDA: 6 values are off by a mean 32%, 49% and 31%, or with signs −27%, −49% and −2.7% (mark 20%). That misses.", "1/ε between undoped oxides or their axes, in r²SCAN+rVV10, PBEsol and the LDA: 20 changes are off by 23%, 24% and 26% of their mean size (mark 50%); the sign is right in 20, 20 and 20 of 20 (mark 80%). That passes. Scored again afterwards, with each polar cell's own permittivity: 20 changes are off by 24%, 26% and 26% of their mean size; the sign is right in 20, 19 and 20 of 20.", "Whether a crystal, alloy or strained film is ferroelectric when cold, in r²SCAN+rVV10, PBEsol and the LDA: it's right in 17, 15 and 17 of 19 (mark 80%). That passes.", "Anatase's soft mode under strain, with no measurement on strained rutile, in r²SCAN+rVV10, PBEsol and the LDA: 3 changes are off by 113%, 121% and 62% of their mean size (mark 50%); the sign is right in 3, 3 and 3 of 3 (mark 100%). That misses.", "SrTiO₃'s permittivity between ±1 MV/cm at room temperature, from a fit that is probably extrapolated, and which of two directions in rutile a field lowers more, in r²SCAN+rVV10, PBEsol and the LDA: 1 value is off by 39%, 54% and 17%, or with signs 39%, 54% and 17% (mark 30%); the sign is right in 1, 1 and 1 of 1 (mark 100%). That misses.", "Undoped oxides' soft modes at room temperature, in r²SCAN+rVV10, PBEsol and the LDA: 11 values are off by a mean 17%, 27% and 15%, or with signs −14%, −27% and −9% (mark 15%). That misses.", "Lattice constants from rutile to RuO₂, IrO₂ and SnO₂, in r²SCAN+rVV10, PBEsol and the LDA: 6 changes are off by 10%, 17% and 16% of their mean size (mark 20%); the sign is right in 6, 6 and 6 of 6 (mark 100%). That passes.", "Undoped oxides' lattice constants at room temperature, in r²SCAN+rVV10, PBEsol and the LDA: 12 values are off by a mean 0.2%, 0.3% and 1.2%, or with signs −0.2%, −0.3% and −1.2% (mark 0.5%). That passes.", "Undoped oxides' optical permittivity, which for the first method is PBEsol's on its structure, in r²SCAN+rVV10, PBEsol and the LDA: 7 values are off by a mean 15%, 16% and 15%, or with signs 15%, 16% and 15% (mark 10%). That misses.", "Undoped oxides' gaps, mostly optical ones, in HSE06, the dielectric-dependent hybrid, r²SCAN+rVV10, PBEsol and the LDA: 18 values are off by a mean 8%, 6%, 29%, 42% and 40%, or with signs −2.6%, 3.0%, −29%, −42% and −40% (mark 10%); 11 changes are off by 38%, 20%, 38%, 48% and 43% of their mean size (mark 50%); the sign is right in 10, 11, 10, 9 and 10 of 11 (mark 80%). That passes.", "A ferroelectric cell's permittivity is that of one frozen domain. So a dopant or strain that makes it more polar can lower it here, and yet raise it at room temperature, by bringing the Curie point nearer. No such permittivity has a check against measurements.", "A finer k-mesh moved a soft mode's force constant by up to 0.1 eV/Å² in rutile, anatase and SrTiO₃, which is about 3% of a permittivity of 100, and 30% of one of 1,000. Equivalent axes can differ by as much. Four cases were repeated whole on finer meshes, which moved their gaps by under 1%.", "In the first 63 repeats in Quantum ESPRESSO, with other potentials, PBEsol's 1/ε differed by a median 3%. Soft crystals differed more: KTaO₃'s permittivity was about 330 here and 2,500 there, and BaO's 109 and 75.", "The learned potential slightly favours polar forms. Of the first 135 cells that were searched again from another seed, two ended lower, by 1 and 4 meV per formula unit. "], "doubts": ["Some of these results are doubtful; see the notes after them."], "static_permittivity_along_a_b_c": {"r²SCAN+rVV10": [40.1, 40.1], "PBEsol": [38.6, 38.6]}, "optical_permittivity_along_a_b_c": {"PBEsol on the r²SCAN+rVV10 structure": [5.01, 5.01, 5.27], "PBEsol": [5.0, 5.0, 5.26], "LDA": [5.14, 5.14, 5.34]}, "normal to the film": {"static_permittivity's_numerical_range": {"r²SCAN+rVV10": [49.1, 50.6], "PBEsol": [51.4, 53.1], "LDA": [45.6, 47.0]}}, "its_share_of_the_ions'_permittivity": {"r²SCAN+rVV10": [0.46, 0.46, 0.27], "PBEsol": [0.52, 0.52, 0.14], "LDA": [0.28, 0.28, 0.87]}, "the_cell's_lowest_and_highest_optical_vibration_per_cm": {"PBEsol": [81, 897]}, "gap_eV": {"r²SCAN+rVV10": 2.85, "PBEsol": 2.38, "LDA": 2.28, "HSE06": 3.82, "dielectric-dependent hybrid": 4.11, "G₀W₀": 4.17}, "dielectric-dependent_hybrid's_share_of_exact_exchange": 0.196, "space_group": {"r²SCAN+rVV10": "Amm2, with a polar distortion", "PBEsol": "Amm2, with a polar distortion", "LDA": "Amm2, with a polar distortion"}, "a_b_c_A": {"r²SCAN+rVV10": [4.062, 4.062, 3.947], "PBEsol": [4.066, 4.066, 3.951], "LDA": [4.036, 4.036, 3.923]}, "angles_deg": {"r²SCAN+rVV10": [90.0, 90.0, 90.0], "PBEsol": [90.0, 90.0, 90.0], "LDA": [90.0, 90.0, 90.0]}, "volume_per_formula_unit_A3": {"r²SCAN+rVV10": 65.11, "PBEsol": 65.33, "LDA": 63.91}, "mean_polar_shift_of_Ta_along_a_b_c_A": {"r²SCAN+rVV10": [-0.101, 0.101, 0.0], "PBEsol": [-0.105, 0.104, 0.0], "LDA": [-0.09, 0.09, 0.0]}, "mean_angle_at_the_anions_that_join_octahedra_deg": {"r²SCAN+rVV10": 173.8, "PBEsol": 173.6, "LDA": 174.3}, "as_a_film": {"normal_along_a_b_c": [0.0, 0.0, 1.0], "mean_stress_in_the_plane_GPa": {"r²SCAN+rVV10": 6.1, "PBEsol": 5.5, "LDA": 7.2}, "energy_over_the_stress-free_cell_meV_per_formula_unit": {"r²SCAN+rVV10": 58.0, "PBEsol": 52.8, "LDA": 67.1}}, "what_explains_them_in_r²SCAN+rVV10": {"by_element": {"K": {"mean_bond_A": 2.84, "shortest_bond_A": 2.771, "coordination": 11.9, "largest_shift_A": 0.09, "mean_PBEsol_born_charge_along_a_b_c_e": [1.17, 1.17, 1.16]}, "Ta": {"mean_bond_A": 1.989, "shortest_bond_A": 1.924, "coordination": 5.6, "largest_shift_A": 0.14, "mean_PBEsol_born_charge_along_a_b_c_e": [7.67, 7.67, 8.51]}, "O": {"largest_shift_A": 0.02, "mean_PBEsol_born_charge_along_a_b_c_e": [-2.94, -2.94, -3.22]}}, "framework's_bonds": {"ideal": 24, "lost": 0, "new": 0}, "valence_edge": {"over_the_mean_potential_at_the_oxygen_cores_eV": 122.25, "elements'_shares": {"O": 1.0}}, "conduction_edge": {"over_the_mean_potential_at_the_oxygen_cores_eV": 125.1, "elements'_shares": {"Ta": 0.91, "O": 0.07}}}, "changes": {"from": "perovskite KTaO₃, as a (001) film at 0% biaxial strain", "1000 over the static permittivity normal to the film": {"r²SCAN+rVV10": 15.5, "PBEsol": 16.1, "LDA": 15.3, "methods_agree_on_the_sign": "yes"}, "1000 over the mean static permittivity": {"r²SCAN+rVV10": 18.5, "PBEsol": 20.2, "LDA": 13.7, "methods_agree_on_the_sign": "yes"}, "the gap, in eV": {"r²SCAN+rVV10": 0.23, "PBEsol": 0.26, "LDA": 0.18, "HSE06": 0.24, "dielectric-dependent hybrid": 0.35, "methods_agree_on_the_sign": "yes"}}, "r²SCAN+rVV10_structure": {"cell_A": [[4.062, 0.0, 3.947], [-4.062, 0.0, 3.947], [0.0, -8.123, 0.0]], "fractional_positions": {"K": "0.9965 0.0035 0.4964; 0.9965 0.0035 0.9964; 0.4965 0.5035 0.4964; 0.4965 0.5035 0.9964", "Ta": "0.9915 0.5085 0.7415; 0.9915 0.5085 0.2415; 0.4915 0.0085 0.7415; 0.4915 0.0085 0.2415", "O": "0.0018 0.4982 0.5049; 0.0018 0.4982 0.0049; 0.2549 0.2451 0.7518; 0.5018 0.9982 0.5049; 0.2549 0.2451 0.2518; 0.5018 0.9982 0.0049; 0.2553 0.7447 0.7553; 0.2553 0.7447 0.2553; 0.7553 0.2447 0.7553; 0.7549 0.7451 0.7518; 0.7553 0.2447 0.2553; 0.7549 0.7451 0.2518"}}, "notes_on_the_results": {"doubts": ["In r²SCAN+rVV10, PBEsol and the LDA the cell is polar, so its permittivity may be a frozen ferroelectric's, and far from that at room temperature."]}, "run_times": ["a search with the learned potential PET-MAD, 2 runs (20 atoms): 63 to 94 s each on 16 vCPUs (AMD EPYC, Intel Xeon).", "PBEsol relaxation in VASP, 6 runs (20 atoms): 108 to 516 s each on 16 vCPUs (AMD EPYC, Intel Xeon).", "PBEsol forces on displaced atoms in VASP, 3 runs (20 atoms): 520 to 834 s each on 16 vCPUs (AMD EPYC).", "r²SCAN+rVV10 relaxation in VASP, 2 runs (20 atoms): 527 to 1,008 s each on 16 vCPUs (AMD EPYC, Intel Xeon).", "PBEsol permittivity and Born charges by perturbation theory in VASP, 3 runs (20 atoms): 509 to 2,471 s each on 16 vCPUs (AMD EPYC, Intel Xeon).", "r²SCAN+rVV10 forces on displaced atoms in VASP, 4 runs (20 atoms): 503 to 849 s each on 16 vCPUs (AMD EPYC, Intel Xeon).", "r²SCAN+rVV10 relaxation under constant forces in VASP (20 atoms): 805 s on 16 vCPUs (AMD EPYC).", "r²SCAN+rVV10 levels on a fine mesh in VASP (20 atoms): 970 s on 16 vCPUs (AMD EPYC).", "PBEsol relaxation under constant forces in VASP (20 atoms): 114 s on 16 vCPUs (AMD EPYC).", "PBEsol levels on a fine mesh in VASP, 3 runs (20 atoms): 144 to 234 s each on 16 vCPUs (AMD EPYC).", "LDA relaxation in VASP, 2 runs (20 atoms): 279 to 295 s each on 16 vCPUs (AMD EPYC).", "LDA forces on displaced atoms in VASP, 4 runs (20 atoms): 109 to 458 s each on 16 vCPUs (AMD EPYC).", "LDA permittivity and Born charges by perturbation theory in VASP (20 atoms): 1,081 s on 16 vCPUs (AMD EPYC).", "LDA relaxation under constant forces in VASP (20 atoms): 165 s on 16 vCPUs (AMD EPYC).", "LDA levels on a fine mesh in VASP (20 atoms): 231 s on 16 vCPUs (AMD EPYC).", "HSE06 single point in VASP, 2 runs (20 atoms): 420 to 440 s each on 32 vCPUs (AMD EPYC).", "dielectric-dependent hybrid single point in VASP (20 atoms): 495 s on 32 vCPUs (AMD EPYC).", "PBEsol levels corrected by G₀W₀ in VASP (5 atoms): 966 s on 32 vCPUs (Intel Xeon)."]}